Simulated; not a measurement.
{"formula": "SrLa2RhO6", "space_group": "P2_1/c", "property": "surface energy and band edges", "of": {"face": "(1 0 -1)", "termination": "O, with O at 0.28 Å, O at 0.52 Å and La at 1.12 Å beneath it as cut"}, "method": {"name": "r²SCAN on a slab, with HSE06 for the band edges that are marked so", "program": "dft", "known_error": "Magnets with a gap are untested, and on ten faces of other crystals ionisation energies were on average 0.8 eV too low in r²SCAN and 0.4 eV off in HSE06, and up to 1.7 and 1.1 too low."}, "notes": ["The slab was started in the crystal's magnetic order, and no other was tried at the face.", "The band edges are the crystal's own, and leave out the face's states in the gap.", "The moments are sizes, for each element's outermost atoms, however deep those lie. Each is within a sphere whose radius is about 0.4 of its atom's shortest bond, so a change in that bond at the face changes the value by that alone.", "The cut breaks 11.8 La–O (2.39 to 2.77 Å), 3.9 Rh–O (1.98 Å) and 3.9 Sr–O (2.43 Å) bonds per nm², for the two new faces together.", "The slab's atoms weren't shaken in DFT, so any distortion that orders the orbitals at the face may have been missed. In our tests with a U on six faces whose ions have a choice of orbitals, shaking lowered two surface energies, by 12 and 23%.", "The slab is bare and stoichiometric. A learned potential (PET-OMat) chose its cut and starting positions, from which r²SCAN relaxed it, with its middle held. A reconstruction may have been missed.", "The remaining notes are on the crystal's structure and ground state.", "r²SCAN can choose the wrong magnetic order, or give one to a crystal that really has none."], "caution": "The crystal's structure or ground state is in some doubt; see the notes after the results.", "structure": {"cell": {"a": 5.721, "b": 6.115, "c": 10.143, "beta": 125.21}, "sites": [["La", "4e", 0.2246, 0.0587, 0.7463], ["Sr", "2a", 0, 0, 0], ["Rh", "2d", 0.5, 0, 0.5], ["O", "4e", 0.1647, 0.1755, 0.4465], ["O", "4e", 0.2498, 0.721, 0.4193], ["O", "4e", 0.4077, 0.0632, 0.2809]], "relaxed_in": "r²SCAN", "starting_structure": "a guess, made by putting other elements into a known structure and scaling its cell", "slab": {"atoms": 60, "thickness_A": 17.2, "surface_cell": {"a": 6.12, "b": 8.29, "gamma": 90.0}}}, "values": {"surface_energy_J_per_m2": 1.01, "ionisation_energy_eV": 3.8, "electron_affinity_eV": 3.55, "ionisation_energy_hse06_eV": 4.8, "electron_affinity_hse06_eV": 3.08, "gap_at_face_eV": 0.1, "empty_surface_states_below_conduction_bottom_eV": 0.15, "tensile_surface_stress_averaged_over_directions_N_per_m": 0.8, "outer_atoms_move_out_from_slab_middle_A": {"O": -0.32}, "moment_within_spheres_of_topmost_atoms_μB": {"Rh": 0.52}, "their_moment_within_spheres_in_the_crystal_μB": {"Rh": 0.55}}, "ground_state": {"method": "r²SCAN", "program": "dft", "energy_above_hull_meV_per_atom": 68, "magnetic_order": "ferromagnetic"}, "notes_on_the_results": {"notes": ["The remaining notes are on the crystal's structure and ground state.", "The crystal's relaxation moved far from the starting structure.", "Without a U, the gap in r²SCAN of a compound with moments on an open d shell can be several times too narrow.", "The ground state leaves out spin–orbit coupling, which is strong on Rh, and can change or remove the moments, and with them the order and any gap."]}, "run_times": {"this_property": ["The learned potential PET-OMat, first guess at the structure, which DFT may not use (20 atoms): 14 s on 4 vCPUs (AMD EPYC).", "The learned potential PET-OMat, screening and relaxations of candidate slabs, 3 runs (at most 96 atoms): from 2.0 min (1 face) to 9.3 min (14 faces) on 16 vCPUs (AMD EPYC), summing to 15 min.", "r²SCAN relaxation in a fixed cell, 9 runs (spin-polarised, cell with vacuum): from 76 s (40 atoms, 12 k-points, 6 steps) to 13 min (60 atoms, 42 k-points, 7 steps) on 16 vCPUs (Intel Xeon), summing to 49 min.", "r²SCAN relaxation in a fixed cell (120 atoms, 21 k-points, spin-polarised, cell with vacuum, 10 steps): 27 min on 32 vCPUs (Intel Xeon).", "r²SCAN single point, 19 runs (spin-polarised): from 18 s (20 atoms, 5×5×5 k-mesh) to 30 min (60 atoms, 90 k-points, cell with vacuum) on 16 vCPUs (Intel Xeon), summing to 2.1 h.", "r²SCAN single point, 2 runs (120 atoms, 50 k-points, spin-polarised, cell with vacuum): 22 min each on 32 vCPUs (Intel Xeon).", "r²SCAN single point with band energies, 4 runs (spin-polarised): from 20 s (20 atoms, 64 k-points, bands at 1 k-point) to 25 min (60 atoms, 90 k-points, bands at 29 k-points, cell with vacuum) on 16 vCPUs (Intel Xeon), summing to 35 min.", "r²SCAN single point with band energies (20 atoms, 30 k-points, bands at 1 k-point, spin-polarised): 35 s on 4 vCPUs (Intel Xeon).", "r²SCAN single point with band energies (120 atoms, 50 k-points, bands at 22 k-points, spin-polarised, cell with vacuum): 26 min on 32 vCPUs (Intel Xeon).", "HSE06 single point with band energies (20 atoms, 30 k-points, bands at 4 k-points, spin-polarised): 1.9 min on 16 vCPUs (Intel Xeon).", "HSE06 single point, 3 runs (40 atoms, spin-polarised, cell with vacuum): from 6.0 min (6 k-points) to 9.8 min (16 k-points) on 16 vCPUs (Intel Xeon), summing to 23 min.", "Together these used 119 vCPU-hours.", "These runs were for 4 cuts of its faces together."]}}